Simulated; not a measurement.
{"formula": "CsK2ZrCl8", "space_group": "P2/m", "property": "band gap", "method": {"name": "HSE06, without phonons or spin–orbit coupling", "program": "dft", "known_error": "We have no test on such magnets, and in our tests on 44 magnetic insulators of 3d metals HSE06 missed the measured gap by 0.7 eV on average."}, "notes": ["Whether the gap is direct is judged in the zone of the magnetic cell, which is twice as large as the crystal's primitive cell and folds its bands.", "The remaining notes are on the crystal's structure and ground state.", "r²SCAN+rVV10 can choose the wrong magnetic order, or give one to a crystal that really has none."], "structure": {"cell": {"a": 5.619, "b": 6.9, "c": 9.134, "beta": 107.85}, "sites": [["Cs", "1a", 0, 0, 0], ["K", "2n", 0.3523, 0.5, 0.6903], ["Zr", "1c", 0, 0, 0.5], ["Cl", "2m", 0.3632, 0, 0.737], ["Cl", "2n", 0.2404, 0.5, 0.9995], ["Cl", "4o", 0.1819, 0.2547, 0.3779]], "relaxed_in": "r²SCAN+rVV10", "starting_structure": "a calculated one from the Alexandria database"}, "values": {"band_gap_eV": 1.61, "gap_type": "direct", "least_direct_gap_eV": 1.61, "sizes_of_the_largest_moments_within_atomic_spheres_μB": {"Cl": 0.31}}, "ground_state": {"method": "r²SCAN+rVV10", "program": "dft", "energy_above_hull_meV_per_atom": 38, "band_gap_eV": 0.54, "magnetic_order": "antiferromagnetic"}, "notes_on_the_results": {"notes": ["The remaining notes are on the crystal's structure and ground state.", "The crystal's relaxation began in space group P-1 with 12 atoms in the primitive cell, and ended within 0.03 Å of the higher symmetry of space group P2/m."]}, "run_times": {"this_property": ["HSE06 single point with band energies (24 atoms, 18 k-points, bands at 9 k-points, spin-polarised): 81 s on 32 vCPUs (Intel Xeon)."]}}